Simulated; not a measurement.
{"material": "Pnma TiSi(001) on P6₃/mmc Cr₂AlC(0001)", "family": "joints between two conductors", "design": {"substrate": "Cr2AlC", "film": "TiSi", "fit": 1}, "method": "One abrupt interface between two stoichiometric slabs in vacuum, at 0 K, with the film strained to the substrate. Indices are on the axes of each space group's standard setting. Each crystal was relaxed beforehand in r²SCAN+rVV10 in VASP. The learned potential PET-MAD ranked its faces and endings, and with D3 chose the arrangement, and but for magnetic metals and some other magnets set the film's thinning and inner displacements and each slab's far face, which DFT holds as they are. r²SCAN+rVV10 in our DFT code (PAW, 480 eV, dipole correction) relaxed up to 6 Å on each side of the interface, and the same atoms of each slab alone, for up to three pairs of endings. The values are those of the pair with the highest work of separation less the cost of its two cuts, which is the potential's less what the bare slabs gain in DFT.", "check_against_measurements": {"summary": "The works were compared with published values for 30 pairs. The 6 pairs of solid elements, whose values rest on estimated surface energies, were 0.27 J/m² off (root mean square), but the 24 of a metal on a carbide, nitride or boride, mostly measured as liquid drops and then raised by 28% (the median by which the solid metals' calculated surface energies exceed their liquids' measured surface tensions), were 1.3 J/m² too high on average, and their differences hardly beat predicting none (1.15 against 1.26 J/m²). The work functions of 41 faces, nearly all of elements, were 0.31 eV off, and 0.11 eV too low on average. Works between other compounds, and the distance, are unchecked. About a fifth of the library was added after this comparison: most of its magnets, ordered alloys and semimetals, every crystal of over 24 atoms, and those with Pr, Nd or a noble gas.", "properties": {"work of separation": {"bar": "missed, with an error in a change of 1.18 J/m², against a bar of 0.45 and 1.44 for predicting no change", "least_change_taken_as_resolved": "1.45 J/m²"}, "contact potential": {"bar": "missed, with an error in a change of 0.41 eV, against a bar of 0.30 and 0.82 for predicting no change", "least_change_taken_as_resolved": "0.45 eV"}}}, "warnings": ["Cr₂AlC is taken to have no magnetic order, and so has no spin here, whether or not r²SCAN would give it a moment.", "Nothing tests how far the two crystals would react in time, or whether this interface could be grown. Other faces, endings or oxygen contents can give very different values."], "substrate": {"formula": "Cr2AlC", "space_group": "P6_3/mmc", "lattice_lengths_A": [2.824, 2.824, 12.603], "face": "(0001)", "cells_in_the_ending": 1, "outer_planes_before_relaxing": "Cr, C at 1.1 Å, Cr at 2.1 Å", "on_the_relaxed_bare_face": "each element's outermost atom lies at a depth of 0.0 Å for Cr, 1.0 Å for C and 4.2 Å for Al", "bare_work_function_eV": 4.72}, "film": {"formula": "TiSi", "space_group": "Pnma", "lattice_lengths_A": [6.5, 3.627, 4.988], "face": "(001)", "cells_in_the_ending": 1, "outer_planes_before_relaxing": "TiSi, TiSi at 1.2 Å, TiSi at 2.5 Å", "on_the_relaxed_bare_face": "each element's outermost atom lies at a depth of 0.0 Å for Si and 0.1 Å for Ti", "note": "The lattice lengths are the unstrained crystal's, and the bare levels the strained film's.", "bare_work_function_eV": 3.98}, "fit": "2 cells of TiSi(001) on 7 of Cr₂AlC(0001), with [1-10] along [5-4-10], in 48.4 Å² and 96 atoms; the film is strained by +3.0% and −0.4% in the plane and −0.6% along its normal", "values": {"work_of_separation_J_per_m2": 4.27, "shortest_distance_across_A": 2.33, "contact_potential_eV": -0.74}, "standard_errors": {}, "definitions": {"work_of_separation_J_per_m2": "The energy to part the interface into two relaxed slabs, with the film still strained.", "shortest_distance_across_A": "The shortest distance between an atom of the substrate and one of the film.", "contact_potential_eV": "The film's work function less the substrate's, on the bare faces that join."}, "search": ["the learned potential PET-MAD, with D3's dispersion, relaxed 32 placings of 2 pairs of endings, and has a work of separation of 4.49 J/m² for this one", "Cr₂AlC ends, before relaxing and in one cell of its face, in Cr, C at 1.1 Å, Cr at 2.1 Å", "TiSi ends, before relaxing and in one cell of its face, in TiSi, TiSi at 1.2 Å, TiSi at 2.5 Å"], "other_endings": [], "bonding": "shortest distance across 2.33 Å (Si–Cr, the film's atom first); contacts within 1.17 times their covalent radii and 0.7 Å of both atoms' shortest: Si–Cr 18.6 per nm² at 2.33–2.87 Å, Ti–Cr 14.5 per nm² at 2.42–3.10 Å", "structure": {"cell_A": [[-1.412, 7.338, 0.0], [-5.648, -4.892, 0.0], [0.0, 0.0, 38.4]], "symbols": "Al Cr C Cr Al Cr C Cr Al Cr C Cr Al Cr C Cr Al Cr C Cr Al Cr C Cr Al Cr C Cr Al Cr C Cr Al Cr C Cr Al Cr C Cr Al Cr C Cr Al Cr C Cr Al Cr C Cr Al Cr C Cr Ti Si Si Ti Ti Si Si Ti Ti Si Si Ti Ti Si Si Ti Ti Si Si Ti Ti Si Si Ti Ti Si Si Ti Ti Si Si Ti Ti Si Si Ti Ti Si Si Ti", "substrate_atoms": 56, "positions_from_the_learned_potential_A": [[-4.24, -0.81, 7.54], [-2.82, -1.63, 9.72], [-4.24, -2.44, 10.77], [-4.24, -0.81, 11.86], [-2.83, -1.63, 13.96], [-4.26, -0.83, 16.06], [-4.27, -2.49, 17.13], [-2.9, -1.67, 18.23], [-5.65, 1.64, 7.54], [-4.24, 0.82, 9.72], [-5.65, 0.0, 10.77], [-5.65, 1.63, 11.86], [-4.24, 0.81, 13.95], [-5.65, 1.62, 16.07], [-5.66, 0.03, 17.15], [-4.18, 0.82, 18.17], [-2.83, 1.64, 7.54], [-1.41, 0.82, 9.72], [-2.82, 0.0, 10.77], [-2.82, 1.63, 11.86], [-1.41, 0.8, 13.95], [-2.83, 1.64, 16.02], [-2.83, -0.03, 17.09], [-1.4, 0.83, 18.09], [-4.24, 4.08, 7.54], [-2.82, 3.26, 9.72], [-4.24, 2.45, 10.77], [-4.24, 4.08, 11.86], [-2.83, 3.27, 13.95], [-4.22, 4.08, 16.07], [-4.21, 2.45, 17.12], [-2.84, 3.27, 18.25], [-5.65, -3.26, 7.54], [-5.65, 3.26, 9.72], [-5.65, -4.89, 10.77], [-5.65, -3.26, 11.86], [-5.64, 3.26, 13.95], [-5.62, -3.29, 16.05], [-7.02, 2.41, 17.17], [-5.58, 3.22, 18.26], [-1.42, 4.08, 7.54], [-5.65, -1.63, 9.72], [-1.41, 2.45, 10.77], [-1.41, 4.08, 11.86], [-5.66, -1.63, 13.96], [-1.44, 4.12, 16.08], [-1.44, 2.46, 17.05], [-5.72, -1.62, 18.17], [-1.42, -0.81, 7.54], [-1.41, 5.71, 9.72], [-2.82, 4.9, 10.77], [-1.41, -0.81, 11.86], [-1.41, 5.71, 13.95], [-1.39, -0.85, 16.08], [-2.82, 4.92, 17.22], [-1.4, 5.71, 18.33], [-1.54, 4.38, 30.77], [-4.04, 4.41, 30.86], [-1.87, 1.91, 29.94], [-4.92, -3.13, 29.74], [-3.43, 3.7, 28.43], [-0.83, 3.56, 28.4], [-4.37, -3.76, 27.33], [-1.32, 1.27, 27.3], [-1.41, 4.24, 25.99], [-4.0, 4.37, 25.93], [-1.89, 1.92, 24.88], [-4.95, -3.1, 24.83], [-3.43, 3.69, 23.51], [-0.84, 3.58, 23.45], [-5.75, 3.54, 22.46], [-1.31, 1.23, 22.38], [-1.45, 4.24, 21.0], [-3.98, 4.34, 20.52], [-1.94, 2.0, 20.02], [-5.08, -2.98, 20.21], [-4.36, 1.93, 30.77], [-6.87, 1.97, 30.86], [-4.7, -0.53, 29.94], [-2.09, -0.69, 29.74], [-6.25, 1.25, 28.43], [-3.66, 1.12, 28.4], [-1.55, -1.32, 27.33], [-4.14, -1.18, 27.3], [-4.24, 1.79, 25.99], [-6.83, 1.92, 25.93], [-4.71, -0.52, 24.88], [-2.12, -0.66, 24.83], [-6.25, 1.26, 23.52], [-3.67, 1.13, 23.45], [-2.92, 5.96, 22.45], [-4.11, -1.2, 22.4], [-4.26, 1.85, 21.0], [-6.79, 1.88, 20.8], [-4.74, -0.46, 20.03], [-2.18, -0.45, 20.2]], "relaxed_positions_A": [[-4.24, -0.81, 7.54], [-2.82, -1.63, 9.72], [-4.24, -2.44, 10.77], [-4.24, -0.81, 11.86], [-2.82, -1.62, 13.94], [-4.26, -0.83, 16.03], [-4.26, -2.47, 17.09], [-2.87, -1.65, 18.16], [-5.65, 1.64, 7.54], [-4.24, 0.82, 9.72], [-5.65, 0.0, 10.77], [-5.65, 1.63, 11.86], [-4.25, 0.82, 13.93], [-5.65, 1.63, 16.04], [-5.65, 0.04, 17.12], [-4.19, 0.82, 18.13], [-2.83, 1.64, 7.54], [-1.41, 0.82, 9.72], [-2.82, 0.0, 10.77], [-2.82, 1.63, 11.86], [-1.41, 0.81, 13.93], [-2.83, 1.64, 15.99], [-2.83, -0.01, 17.05], [-1.41, 0.84, 18.03], [-4.24, 4.08, 7.54], [-2.82, 3.26, 9.72], [-4.24, 2.45, 10.77], [-4.24, 4.08, 11.86], [-2.82, 3.28, 13.94], [-4.24, 4.08, 16.02], [-4.21, 2.45, 17.08], [-2.84, 3.26, 18.18], [-5.65, -3.26, 7.54], [-5.65, 3.26, 9.72], [-5.65, -4.89, 10.77], [-5.65, -3.26, 11.86], [-5.64, 3.26, 13.94], [-5.63, -3.27, 16.01], [-7.03, 2.44, 17.13], [-5.58, 3.25, 18.2], [-1.42, 4.08, 7.54], [-5.65, -1.63, 9.72], [-1.41, 2.45, 10.77], [-1.41, 4.08, 11.86], [-5.65, -1.62, 13.94], [-1.43, 4.12, 16.04], [-1.42, 2.48, 17.02], [-5.7, -1.62, 18.13], [-1.42, -0.81, 7.54], [-1.41, 5.71, 9.72], [-2.82, 4.9, 10.77], [-1.41, -0.81, 11.86], [-1.41, 5.72, 13.94], [-1.4, -0.83, 16.04], [-2.81, 4.91, 17.15], [-1.42, 5.75, 18.27], [-1.54, 4.35, 30.76], [-4.04, 4.39, 30.86], [-1.87, 1.89, 29.94], [-4.92, -3.16, 29.74], [-3.42, 3.67, 28.43], [-0.83, 3.54, 28.4], [-4.37, -3.79, 27.33], [-1.31, 1.24, 27.29], [-1.41, 4.21, 25.99], [-4.0, 4.35, 25.93], [-1.89, 1.9, 24.87], [-4.94, -3.14, 24.82], [-3.42, 3.67, 23.49], [-0.84, 3.54, 23.42], [-5.74, 3.52, 22.43], [-1.3, 1.2, 22.37], [-1.43, 4.23, 20.98], [-3.96, 4.32, 20.31], [-1.93, 2.0, 19.99], [-5.09, -2.99, 20.17], [-4.36, 1.91, 30.76], [-6.87, 1.95, 30.86], [-4.7, -0.56, 29.94], [-2.09, -0.71, 29.74], [-6.25, 1.23, 28.43], [-3.66, 1.09, 28.4], [-1.55, -1.34, 27.33], [-4.14, -1.2, 27.29], [-4.24, 1.77, 25.99], [-6.83, 1.9, 25.93], [-4.71, -0.55, 24.87], [-2.11, -0.69, 24.81], [-6.26, 1.23, 23.51], [-3.67, 1.1, 23.41], [-2.93, 5.93, 22.4], [-4.12, -1.22, 22.39], [-4.25, 1.85, 20.95], [-6.79, 1.87, 20.78], [-4.7, -0.5, 20.01], [-2.16, -0.47, 20.15]], "largest_force_eV_per_A": 0.051}, "run_times": ["structure search with the learned potential PET-MAD and D3 (96 atoms): 97 s on 16 vCPUs (Intel Xeon).", "r²SCAN+rVV10 relaxation of a slab in our DFT code, 3 runs (40 to 96 atoms): 60 to 347 s each on 16 vCPUs (AMD EPYC, Intel Xeon).", "r²SCAN+rVV10 single point of a slab in our DFT code, 3 runs (40 to 96 atoms): 20 to 231 s each on 16 vCPUs (AMD EPYC)."]}